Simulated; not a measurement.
{"formula": "Sc4MgAgIn2", "space_group": "R-3m", "property": "magnetic ground state among collinear orders", "method": {"name": "r²SCAN", "program": "dft", "known_error": "On metals with no moment on V to Ni or in an f shell in our tests, it told rightly whether a magnet has a net moment or is an antiferromagnet in 4 of 7, gave moments to 7 of 18 that have no magnetic order, and made weak magnets' moments several times too large. Its competing phases and elements may have used any of our builds. Put on one zero, their energies agreed within 0.13 meV per atom in nine of ten, but about one magnetic run in fifty ended in another state."}, "notes": ["The moments are spins alone, and a site's is that within a sphere whose radius is about 0.4 of its atom's shortest bond.", "A label such as Sc1 counts that element's sites, in the structure's order.", "The polarisation is averaged over about 0.1 eV."], "caution": "Some of these results are doubtful; see the notes after them.", "structure": {"cell": {"a": 4.977, "c": 24.385}, "sites": [["Sc", "6c", 0, 0, 0.1292], ["Sc", "6c", 0, 0, 0.3802], ["Mg", "3a", 0, 0, 0], ["Ag", "3b", 0, 0, 0.5], ["In", "6c", 0, 0, 0.2548]], "relaxed_in": "r²SCAN", "starting_structure": "a calculated one from the Alexandria database"}, "values": {"magnetic_order": "ferromagnetic", "kind_of_order_is_decided_in_this_method": false, "net_moment_μB_per_formula_unit": 0.25, "magnetisation_T": 0.016, "site_moments_μB": {"Sc1": 0.06}, "spin_polarisation_at_fermi_level_percent": 13, "list_of_orders": [{"order": "spins opposed in 1/3 of the Sc1–Sc1 pairs at 3.41 Å (0.2 μB on Sc)", "energy_meV_per_magnetic_atom": -1.2}, {"order": "no moments", "energy_meV_per_magnetic_atom": -0.1}, {"order": "parallel spins", "energy_meV_per_magnetic_atom": 0}]}, "ground_state": {"method": "r²SCAN", "program": "dft", "energy_above_hull_meV_per_atom": 18}, "notes_on_the_results": {"notes": ["By their coarse meshes of k-points, the list's energies can be several meV off.", "The magnetic order is undecided, since the lowest states are too close to rank with confidence. The values are for one of them. DFT often gives a metal weak moments that the real one lacks, so this one's may not be real.", "This is the lowest state found from nine collinear starts. The list's distances and energies, per magnetic atom, are from rougher runs with fewer k-points, on the structure relaxed from parallel spins. With the two compared states relaxed and with the full k-points, none of them lies lower. The atoms that count as magnetic here are half of the Sc."]}}